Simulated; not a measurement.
{"reaction": "ReCl3 → ReCl2 + Cl", "what": "Loss of Cl from rhenium trichloride as a radical, in the gas", "about": "Each species is calculated as one uncharged molecule in vacuum, in its lowest form found, whatever its form in a real solid, liquid or vapour. Molecules are chosen to fill series, and some have never been made.", "series": ["Loss of Cl from MCl3 as a radical, in the gas", "Loss of X from ReX3 as a radical, in the gas", "Loss of Cl from ReClₙ as a radical, in the gas"], "method": {"program": "The DFT code, in Gaussian basis sets, with all electrons and scalar relativity (X2C).", "structures": "Shapes, conformers and spins were searched with the learned potential OrbMol-v2. The lowest few of each spin were then relaxed in PBE0-D3(BJ), which also gave the harmonic vibrations. That used x2c-TZVPPall on C and H, and the energies' basis on other atoms.", "energies": "Single points on those structures, each with a search for lower electronic states, in x2c-TZVPPall (quadruple zeta from K on) with added diffuse functions, and with no counterpoise correction. Open shells are unrestricted, and so is a singlet where that lowers it. Each species has the spin that is lowest in ωB97M-V, which is the main method. ωB97M(2) is a double hybrid. Its second-order term can fail badly for a partly filled d shell, above all in the first row.", "CCSD(T)": "On restricted Hartree–Fock orbitals, in x2c-TZVPPall, plus MP2's change on going to x2c-QZVPPall with added diffuse functions. Hf to Hg instead have cc-pwCVTZ-PP and cc-pwCVQZ-PP, with core potentials. The valence is correlated, with any shells just under it, and the rest is frozen. It isn't extrapolated to a complete basis.", "thermal_terms": "An ideal gas at 1 bar, of rigid rotors with PBE0-D3(BJ)'s unscaled harmonic vibrations. The entropy of modes under about 100 cm⁻¹ is damped by Grimme's formula. Only one conformer counts, so entropies and free energies of floppy molecules are rough. All the methods share these terms, and the spin–orbit shift.", "charges_and_bond_orders": "Intrinsic charges and spin populations come from the DFT code's own form of intrinsic atomic orbitals, and bond orders are Wiberg–Mayer indices in similar orbitals.", "spin_orbit_coupling": "Its shift is that of self-consistent two-component PBE0, in a triple-zeta basis with spin–orbit core potentials on heavy atoms. A light degenerate radical has its first-order lowering instead, and a free F, Cl or Br atom has its hydride's shift plus that lowering (an atom's from the DFT code's built-in PBE atom)."}, "check_against_measurements": "On 30 measured transition metals' bond enthalpies (nearly all to F, Cl or methyl, and none of them to Zr or Hf), ωB97M-V is off by a mean of 18 kJ/mol (4.8%), and passes the marks that were set beforehand. Its changes between like molecules are 23% off, and 47 of the 49 clear ones have the right sign. The other methods' mean errors are PBE0-D3(BJ) 3.7%, r²SCAN-D4 6.2%, ωB97M(2) 5.3%, CCSD(T) 3.8% on 25. CCSD(T)'s leaves out 1 case with a free Cu atom or opposed spins, withheld by a rule made after this check showed that such values can be far off.", "check_of_the_search": "Of 139 random reactions that were searched again, with 2.5 times the effort and other random starts, 0 of 263 species and 2 of 32 saddles came out over 4 kJ/mol lower. The largest fall in a barrier was 41 kJ/mol (13%). The reaction enthalpies moved by a mean of 0.1 kJ/mol (0.04%). That leaves out 1 whose repeat hadn't ended.", "doubts": ["Some of these results are doubtful; see the notes after them."], "products_less_reactants": {"enthalpy_at_298_K_kJ_per_mol": {"ωB97M-V": 316.8, "PBE0-D3(BJ)": 318.1, "r²SCAN-D4": 333.4, "ωB97M(2)": 315.7, "CCSD(T)": 300.3}, "agreement": "The 5 values agree on its sign. They span 33 kJ/mol, or 10% of ωB97M-V's.", "its_parts_kJ_per_mol": {"ωB97M-V electronic energy": 318.2, "spin–orbit shift": -0.5, "PBE0-D3(BJ) zero-point energy": -3.4, "heating to 298 K": 2.6}, "PBE0-D3(BJ)_entropy_at_298_K_J_per_mol_K": 107, "ωB97M-V_Gibbs_energy_at_1_bar_kJ_per_mol": {"298 K": 285, "500 K": 263, "700 K": 241}, "D3(BJ)_dispersion's_part_of_PBE0's_value_kJ_per_mol": 6.8}, "the_broken_bond_in_PBE0-D3(BJ)": {"ligand": "Cl", "distances_Å": {"Re–Cl": 2.242}, "bond_order": 0.95, "relaxed_force_constant_N_per_m": 241, "ligand's_intrinsic_charge_e": -0.33, "ligand's_Bader_charge_e": -0.47, "electronic_energy_to_part_the_unrelaxed_fragments_kJ_per_mol": 355, "their_relaxation_afterwards_kJ_per_mol": {"the rest": -36, "the ligand": 0}}, "ceilings_on_the_rate": {"method": "A rough ceiling, as no path was searched: the equilibrium constant, times the rate at which the two products would rejoin if every collision of hard spheres 5 Å across did so, and at most kT/h. A barrier to rejoining, a change of spin or the need to line up makes the real rate lower, perhaps by powers of ten. It's the forward rate alone, in the high-pressure limit, so a small molecule at a reactor's pressure can be far slower, and a surface far faster. The rates aren't checked against measurements, and an error of 10 kJ/mol changes one 8-fold at 300 °C. The methods share their entropies, whose error can be tenfold too, and isn't in the spread.", "200 °C": {"log10_of_the_rate_per_s": {"ωB97M-V": -19.5, "PBE0-D3(BJ)": -19.6, "r²SCAN-D4": -21.3, "ωB97M(2)": -19.4, "CCSD(T)": -17.7}, "spread_across_methods_in_powers_of_ten": 3.7, "in_ωB97M-V": {"set_by": "the products' parting", "ΔH_kJ_per_mol": 317, "log10_of_the_prefactor_of_exp(−ΔH/RT)_per_s": 15.5}}, "300 °C": {"log10_of_the_rate_per_s": {"ωB97M-V": -13.4, "PBE0-D3(BJ)": -13.5, "r²SCAN-D4": -14.9, "ωB97M(2)": -13.3, "CCSD(T)": -11.9}, "spread_across_methods_in_powers_of_ten": 3.0, "in_ωB97M-V": {"set_by": "the products' parting", "ΔH_kJ_per_mol": 318, "log10_of_the_prefactor_of_exp(−ΔH/RT)_per_s": 15.5}}, "400 °C": {"log10_of_the_rate_per_s": {"ωB97M-V": -9.2, "PBE0-D3(BJ)": -9.3, "r²SCAN-D4": -10.4, "ωB97M(2)": -9.1, "CCSD(T)": -7.9}, "spread_across_methods_in_powers_of_ten": 2.6, "in_ωB97M-V": {"set_by": "the products' parting", "ΔH_kJ_per_mol": 318, "log10_of_the_prefactor_of_exp(−ΔH/RT)_per_s": 15.5}}}, "species": [{"species": "ReCl3", "name": "rhenium trichloride", "formula": "Cl3Re", "spin": "quintet", "⟨S²⟩_in_ωB97M-V": 6.017, "spins_tried": ["singlet", "triplet", "quintet"], "electronic_energies_of_other_low_spins_over_this_one_kJ_per_mol": {"triplet": {"ωB97M-V": 16.5, "PBE0-D3(BJ)": 26.6, "r²SCAN-D4": 17.5, "ωB97M(2)": 7.4}, "broken-symmetry singlet (a mixture of spins, with ⟨S²⟩ = 1.10 in ωB97M-V)": {"ωB97M-V": 50.6, "PBE0-D3(BJ)": 57.4, "r²SCAN-D4": 37.7, "ωB97M(2)": 40.5}}, "starts_relaxed": {"by the learned potential": 54, "by DFT, until clearly higher": 15}, "in_PBE0-D3(BJ)": {"bonds_to_the_centre": [{"ligand": "Cl", "count": 3, "distances_Å": {"Re–Cl": 2.242}, "bond_order": 0.95, "relaxed_force_constant_N_per_m": 241, "ligand's_intrinsic_charge_e": -0.33}], "angles_degrees": {"Cl–Re–Cl": [94, 133]}, "centre's_charge_e": {"intrinsic": 1.06, "Bader": 1.47}, "centre's_intrinsic_spin_population": 3.58, "dipole_moment_D": 0.93, "highest_filled_level_eV": -6.88, "orbital_gap_eV": 3.17, "zero_point_energy_kJ_per_mol": 8.7, "entropy_at_298_K_J_per_mol_K": 361, "strongest_harmonic_infrared_bands_[cm⁻¹,km/mol]": [[384, 19], [395, 39], [407, 85]], "atoms_Å": "Re 0.000 0.000 0.000; Cl -1.053 1.209 -1.568; Cl -1.748 -0.013 1.404; Cl 2.059 -0.879 0.120"}}, {"species": "ReCl2", "name": "rhenium dichloride", "formula": "Cl2Re", "spin": "sextet", "⟨S²⟩_in_ωB97M-V": 8.76, "spins_tried": ["doublet", "quartet", "sextet"], "electronic_energies_of_other_low_spins_over_this_one_kJ_per_mol": {"quartet": {"ωB97M-V": 56.0, "PBE0-D3(BJ)": 82.9, "r²SCAN-D4": 70.8, "ωB97M(2)": 63.0}}, "starts_relaxed": {"by the learned potential": 30, "by DFT, until clearly higher": 9}, "in_PBE0-D3(BJ)": {"bonds_to_the_centre": [{"ligand": "Cl", "count": 2, "distances_Å": {"Re–Cl": 2.277}, "bond_order": 0.78, "relaxed_force_constant_N_per_m": 254, "ligand's_intrinsic_charge_e": -0.47}], "angles_degrees": {"Cl–Re–Cl": [180]}, "centre's_charge_e": {"intrinsic": 0.94, "Bader": 1.17}, "centre's_intrinsic_spin_population": 4.72, "dipole_moment_D": 0.0, "highest_filled_level_eV": -7.2, "orbital_gap_eV": 3.53, "zero_point_energy_kJ_per_mol": 5.3, "entropy_at_298_K_J_per_mol_K": 303, "strongest_harmonic_infrared_bands_[cm⁻¹,km/mol]": [[388, 127]], "atoms_Å": "Re 0.000 0.000 0.000; Cl -1.195 -1.841 -0.607; Cl 1.195 1.840 0.608"}}, {"species": "Cl", "name": "chlorine atom", "formula": "Cl", "smiles": "[Cl]", "spin": "doublet", "⟨S²⟩_in_ωB97M-V": 0.752}], "notes_on_the_results": {"doubts": ["In ωB97M-V the triplet of ReCl3 is only 16 kJ/mol higher, which is too little to be sure of its spin."]}, "run_times": ["search over shapes, conformers and spins, with the learned potential OrbMol-v2, 2 runs (3 to 4 atoms): 15 to 46 s each on 4 vCPUs (AMD EPYC).", "PBE0-D3(BJ) relaxations and vibrations, in the DFT code, 3 runs (1 to 4 atoms): 5 to 5,119 s each on 4 vCPUs (AMD EPYC, Intel Xeon).", "single points in four functionals, with PBE0's charges and bond orders, in the DFT code, 6 runs (1 to 4 atoms): 7 to 477 s each on 4 vCPUs (AMD EPYC, Intel Xeon).", "PBE0 single points without and with spin–orbit coupling, in the DFT code, 3 runs (2 to 4 atoms): 3 to 44 s each on 4 vCPUs (AMD EPYC).", "CCSD(T) in a triple-zeta basis, and MP2 in a quadruple-zeta one, in the DFT code, 2 runs (3 to 4 atoms): 43 to 198 s each on 8 vCPUs (AMD EPYC).", "CCSD(T) in a triple-zeta basis, and MP2 in a quadruple-zeta one, in the DFT code (1 atoms): 4 s on 4 vCPUs (AMD EPYC).", "PBE0-D3(BJ) single points of the two unrelaxed fragments, in the DFT code (3 atoms): 7 s on 4 vCPUs (AMD EPYC)."]}